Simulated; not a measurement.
{"formula": "Ag3FeV2O8", "space_group": "C2/c", "property": "infrared spectrum", "method": {"name": "r²SCAN+U (U = 2.5 eV on Fe and 1 eV on V), from the harmonic vibrations at Γ and the Born charges, with those charges from Berry phases, and with the electronic permittivity in HSE06", "program": "dft", "known_error": "In our tests of r²SCAN on 200 measured infrared and Raman lines of 41 crystals, half of the frequencies were within 1.6% and nine in ten within 7%, soft ones worst, but no intensity was compared with a measurement; none of those tests was on a magnet."}, "notes": ["In our tests HSE06's electronic permittivity was 5% below the measured one in MnO, and 7 to 25% below PBEsol+U's in four oxides.", "By symmetry, the optical modes are 19Ag + 20Bg, seen in Raman spectra alone; and 21Au + 21Bu, seen in infrared spectra alone.", "Only a few kinds of bond are examined in naming a mode's motion, so it may also stretch others.", "The magnetic order has less symmetry than the atoms, and the modes are averaged over its domains, so any splitting that it causes is left out.", "The lines are at their harmonic, transverse frequencies. Stability away from Γ wasn't calculated. Intensities are areas, averaged over directions and for a mole of the formula as it's written. A relative one has the largest as 100, and is null where symmetry forbids the line. Brackets give the direction of the field that is absorbed. Only the main shares of the kinetic energy are given.", "The remaining notes are on the crystal's structure and ground state.", "In our tests on oxides, the gap in r²SCAN with a U missed measured ones by 0.5 eV on average, and was about as often too wide as too narrow.", "r²SCAN+U can choose the wrong magnetic order, or give one to a crystal that really has none."], "structure": {"cell": {"a": 9.834, "b": 5.068, "c": 14.479, "beta": 95.15}, "sites": [["Ag", "4e", 0, 0.0375, 0.25], ["Ag", "8f", 0.1575, 0.444, 0.6484], ["Fe", "4a", 0, 0, 0], ["V", "8f", 0.1674, 0.4645, 0.8972], ["O", "8f", 0.0562, 0.1914, 0.8851], ["O", "8f", 0.1094, 0.3227, 0.4751], ["O", "8f", 0.1658, 0.1398, 0.0734], ["O", "8f", 0.1647, 0.3708, 0.2952]], "relaxed_in": "r²SCAN+U (U = 2.5 eV on Fe and 1 eV on V)", "starting_structure": "a measured one from the Crystallography Open Database"}, "values": {"infrared_active_lines": 42, "strongest_line_cm-1": 780, "its_intensity_km_per_mol": 2875, "total_intensity_km_per_mol": 13859, "highest_polar_longitudinal_frequency_cm-1": 913, "lines": [{"frequency_cm-1": 22, "symmetry": "Au (∥ b)", "relative_intensity": 0, "raman_active": false, "kinetic_energy": "Ag 51%, O 21%, V 17%"}, {"frequency_cm-1": 29, "symmetry": "Bg", "relative_intensity": null, "raman_active": true, "kinetic_energy": "Ag 98%"}, {"frequency_cm-1": 31, "symmetry": "Bu (⊥ b)", "relative_intensity": 0, "raman_active": false, "kinetic_energy": "Ag 72%"}, {"frequency_cm-1": 37, "symmetry": "Bu (⊥ b)", "relative_intensity": 0, "raman_active": false, "kinetic_energy": "Ag 64%, O 16%"}, {"frequency_cm-1": 48, "symmetry": "Ag", "relative_intensity": null, "raman_active": true, "kinetic_energy": "Ag 91%"}, {"frequency_cm-1": 55, "symmetry": "Ag", "relative_intensity": null, "raman_active": true, "kinetic_energy": "Ag 91%"}, {"frequency_cm-1": 57, "symmetry": "Bg", "relative_intensity": null, "raman_active": true, "kinetic_energy": "Ag 96%"}, {"frequency_cm-1": 64, "symmetry": "Au (∥ b)", "relative_intensity": 0, "raman_active": false, "kinetic_energy": "Ag 77%"}, {"frequency_cm-1": 71, "symmetry": "Ag", "relative_intensity": null, "raman_active": true, "kinetic_energy": "Ag 89%"}, {"frequency_cm-1": 71, "symmetry": "Au (∥ b)", "relative_intensity": 0, "raman_active": false, "kinetic_energy": "Ag 75%"}, {"frequency_cm-1": 74, "symmetry": "Bg", "relative_intensity": null, "raman_active": true, "kinetic_energy": "Ag 94%"}, {"frequency_cm-1": 76, "symmetry": "Bu (⊥ b)", "relative_intensity": 0, "raman_active": false, "kinetic_energy": "Ag 80%"}, {"frequency_cm-1": 76, "symmetry": "Bg", "relative_intensity": null, "raman_active": true, "kinetic_energy": "Ag 84%"}, {"frequency_cm-1": 78, "symmetry": "Ag", "relative_intensity": null, "raman_active": true, "kinetic_energy": "Ag 87%"}, {"frequency_cm-1": 79, "symmetry": "Bu (⊥ b)", "relative_intensity": 1, "raman_active": false, "kinetic_energy": "Ag 64%, O 16%"}, {"frequency_cm-1": 96, "symmetry": "Au (∥ b)", "relative_intensity": 0, "raman_active": false, "kinetic_energy": "Ag 76%"}, {"frequency_cm-1": 97, "symmetry": "Bg", "relative_intensity": null, "raman_active": true, "kinetic_energy": "Ag 78%"}, {"frequency_cm-1": 105, "symmetry": "Au (∥ b)", "relative_intensity": 0, "raman_active": false, "kinetic_energy": "O 30%, Ag 29%, V 25%"}, {"frequency_cm-1": 113, "symmetry": "Bu (⊥ b)", "relative_intensity": 0, "raman_active": false, "kinetic_energy": "Ag 43%, O 29%, V 17%"}, {"frequency_cm-1": 132, "symmetry": "Au (∥ b)", "relative_intensity": 0, "raman_active": false, "kinetic_energy": "V 29%, O 28%, Ag 23%"}, {"frequency_cm-1": 140, "symmetry": "Bg", "relative_intensity": null, "raman_active": true, "kinetic_energy": "O 78%", "motion": "turns VO₄ groups"}, {"frequency_cm-1": 145, "symmetry": "Bu (⊥ b)", "relative_intensity": 4, "raman_active": false, "kinetic_energy": "Ag 43%, O 29%, V 21%"}, {"frequency_cm-1": 147, "symmetry": "Bg", "relative_intensity": null, "raman_active": true, "kinetic_energy": "O 44%, V 40%, Ag 17%", "motion": "shifts VO₄ groups"}, {"frequency_cm-1": 152, "symmetry": "Ag", "relative_intensity": null, "raman_active": true, "kinetic_energy": "O 45%, V 40%, Ag 16%", "motion": "shifts VO₄ groups"}, {"frequency_cm-1": 159, "symmetry": "Bu (⊥ b)", "relative_intensity": 0, "raman_active": false, "kinetic_energy": "O 73%, Ag 16%", "motion": "turns VO₄ groups"}, {"frequency_cm-1": 171, "symmetry": "Au (∥ b)", "relative_intensity": 0, "raman_active": false, "kinetic_energy": "O 79%", "motion": "turns VO₄ groups"}, {"frequency_cm-1": 173, "symmetry": "Ag", "relative_intensity": null, "raman_active": true, "kinetic_energy": "O 85%", "motion": "turns VO₄ groups"}, {"frequency_cm-1": 177, "symmetry": "Ag", "relative_intensity": null, "raman_active": true, "kinetic_energy": "O 60%, V 34%", "motion": "shifts VO₄ groups"}, {"frequency_cm-1": 180, "symmetry": "Bg", "relative_intensity": null, "raman_active": true, "kinetic_energy": "O 55%, V 34%", "motion": "shifts VO₄ groups"}, {"frequency_cm-1": 196, "symmetry": "Au (∥ b)", "relative_intensity": 0, "raman_active": false, "kinetic_energy": "O 86%", "motion": "turns VO₄ groups"}, {"frequency_cm-1": 202, "symmetry": "Ag", "relative_intensity": null, "raman_active": true, "kinetic_energy": "O 53%, V 39%", "motion": "shifts VO₄ groups"}, {"frequency_cm-1": 207, "symmetry": "Bg", "relative_intensity": null, "raman_active": true, "kinetic_energy": "O 64%, V 34%", "motion": "shifts VO₄ groups"}, {"frequency_cm-1": 212, "symmetry": "Bu (⊥ b)", "relative_intensity": 3, "raman_active": false, "kinetic_energy": "O 82%, Fe 17%", "motion": "turns VO₄ groups"}, {"frequency_cm-1": 219, "symmetry": "Au (∥ b)", "relative_intensity": 5, "raman_active": false, "kinetic_energy": "O 74%, Fe 22%", "motion": "turns VO₄ groups"}, {"frequency_cm-1": 219, "symmetry": "Bu (⊥ b)", "relative_intensity": 3, "raman_active": false, "kinetic_energy": "Fe 56%, O 32%"}, {"frequency_cm-1": 226, "symmetry": "Bg", "relative_intensity": null, "raman_active": true, "kinetic_energy": "O 86%", "motion": "turns VO₄ groups"}, {"frequency_cm-1": 228, "symmetry": "Ag", "relative_intensity": null, "raman_active": true, "kinetic_energy": "O 96%", "motion": "turns VO₄ groups"}, {"frequency_cm-1": 234, "symmetry": "Au (∥ b)", "relative_intensity": 15, "raman_active": false, "kinetic_energy": "Fe 52%, O 32%"}, {"frequency_cm-1": 243, "symmetry": "Bu (⊥ b)", "relative_intensity": 0, "raman_active": false, "kinetic_energy": "O 62%, Fe 24%"}, {"frequency_cm-1": 249, "symmetry": "Bu (⊥ b)", "relative_intensity": 35, "raman_active": false, "kinetic_energy": "Fe 57%, O 36%"}, {"frequency_cm-1": 253, "symmetry": "Au (∥ b)", "relative_intensity": 0, "raman_active": false, "kinetic_energy": "Fe 57%, O 36%"}, {"frequency_cm-1": 286, "symmetry": "Bu (⊥ b)", "relative_intensity": 9, "raman_active": false, "kinetic_energy": "O 46%, Fe 46%"}, {"frequency_cm-1": 296, "symmetry": "Ag", "relative_intensity": null, "raman_active": true, "kinetic_energy": "O 77%, V 23%"}, {"frequency_cm-1": 300, "symmetry": "Au (∥ b)", "relative_intensity": 0, "raman_active": false, "kinetic_energy": "O 61%, Fe 29%"}, {"frequency_cm-1": 302, "symmetry": "Au (∥ b)", "relative_intensity": 12, "raman_active": false, "kinetic_energy": "O 59%, Fe 26%"}, {"frequency_cm-1": 303, "symmetry": "Bu (⊥ b)", "relative_intensity": 3, "raman_active": false, "kinetic_energy": "O 82%", "motion": "bends VO₄ groups"}, {"frequency_cm-1": 310, "symmetry": "Bg", "relative_intensity": null, "raman_active": true, "kinetic_energy": "O 83%, V 16%", "motion": "turns VO₄ groups"}, {"frequency_cm-1": 326, "symmetry": "Bu (⊥ b)", "relative_intensity": 2, "raman_active": false, "kinetic_energy": "O 77%, V 20%", "motion": "bends VO₄ groups"}, {"frequency_cm-1": 333, "symmetry": "Au (∥ b)", "relative_intensity": 2, "raman_active": false, "kinetic_energy": "O 78%, V 19%", "motion": "bends VO₄ groups"}, {"frequency_cm-1": 346, "symmetry": "Bg", "relative_intensity": null, "raman_active": true, "kinetic_energy": "O 80%, V 20%", "motion": "bends VO₄ groups"}, {"frequency_cm-1": 353, "symmetry": "Ag", "relative_intensity": null, "raman_active": true, "kinetic_energy": "O 90%", "motion": "bends VO₄ groups"}, {"frequency_cm-1": 354, "symmetry": "Ag", "relative_intensity": null, "raman_active": true, "kinetic_energy": "O 84%, V 16%", "motion": "bends VO₄ groups"}, {"frequency_cm-1": 355, "symmetry": "Bg", "relative_intensity": null, "raman_active": true, "kinetic_energy": "O 94%", "motion": "bends VO₄ groups"}, {"frequency_cm-1": 357, "symmetry": "Ag", "relative_intensity": null, "raman_active": true, "kinetic_energy": "O 97%", "motion": "bends VO₄ groups"}, {"frequency_cm-1": 372, "symmetry": "Bg", "relative_intensity": null, "raman_active": true, "kinetic_energy": "O 93%", "motion": "bends VO₄ groups"}, {"frequency_cm-1": 374, "symmetry": "Au (∥ b)", "relative_intensity": 6, "raman_active": false, "kinetic_energy": "O 87%", "motion": "bends VO₄ groups"}, {"frequency_cm-1": 376, "symmetry": "Bu (⊥ b)", "relative_intensity": 0, "raman_active": false, "kinetic_energy": "O 84%", "motion": "bends VO₄ groups"}, {"frequency_cm-1": 398, "symmetry": "Bg", "relative_intensity": null, "raman_active": true, "kinetic_energy": "O 92%", "motion": "bends VO₄ groups"}, {"frequency_cm-1": 400, "symmetry": "Bg", "relative_intensity": null, "raman_active": true, "kinetic_energy": "O 96%"}, {"frequency_cm-1": 402, "symmetry": "Ag", "relative_intensity": null, "raman_active": true, "kinetic_energy": "O 92%", "motion": "bends VO₄ groups"}, {"frequency_cm-1": 404, "symmetry": "Bu (⊥ b)", "relative_intensity": 5, "raman_active": false, "kinetic_energy": "O 92%", "motion": "bends VO₄ groups"}, {"frequency_cm-1": 407, "symmetry": "Ag", "relative_intensity": null, "raman_active": true, "kinetic_energy": "O 97%", "motion": "bends VO₄ groups"}, {"frequency_cm-1": 417, "symmetry": "Au (∥ b)", "relative_intensity": 5, "raman_active": false, "kinetic_energy": "O 90%", "motion": "bends VO₄ groups"}, {"frequency_cm-1": 428, "symmetry": "Bu (⊥ b)", "relative_intensity": 12, "raman_active": false, "kinetic_energy": "O 80%", "motion": "bends VO₄ groups"}, {"frequency_cm-1": 442, "symmetry": "Au (∥ b)", "relative_intensity": 0, "raman_active": false, "kinetic_energy": "O 81%", "motion": "bends VO₄ groups"}, {"frequency_cm-1": 688, "symmetry": "Bu (⊥ b)", "relative_intensity": 78, "raman_active": false, "kinetic_energy": "O 65%, V 34%", "motion": "stretches V–O antisymmetrically"}, {"frequency_cm-1": 689, "symmetry": "Bg", "relative_intensity": null, "raman_active": true, "kinetic_energy": "O 66%, V 34%", "motion": "stretches V–O antisymmetrically"}, {"frequency_cm-1": 694, "symmetry": "Au (∥ b)", "relative_intensity": 34, "raman_active": false, "kinetic_energy": "O 65%, V 34%", "motion": "stretches V–O antisymmetrically"}, {"frequency_cm-1": 695, "symmetry": "Ag", "relative_intensity": null, "raman_active": true, "kinetic_energy": "O 66%, V 34%", "motion": "stretches V–O antisymmetrically"}, {"frequency_cm-1": 736, "symmetry": "Ag", "relative_intensity": null, "raman_active": true, "kinetic_energy": "O 68%, V 32%", "motion": "stretches V–O antisymmetrically"}, {"frequency_cm-1": 736, "symmetry": "Bg", "relative_intensity": null, "raman_active": true, "kinetic_energy": "O 68%, V 32%", "motion": "stretches V–O antisymmetrically"}, {"frequency_cm-1": 743, "symmetry": "Bu (⊥ b)", "relative_intensity": 60, "raman_active": false, "kinetic_energy": "O 71%, V 28%", "motion": "stretches V–O antisymmetrically"}, {"frequency_cm-1": 743, "symmetry": "Au (∥ b)", "relative_intensity": 49, "raman_active": false, "kinetic_energy": "O 71%, V 29%", "motion": "stretches V–O antisymmetrically"}, {"frequency_cm-1": 780, "symmetry": "Bu (⊥ b)", "relative_intensity": 100, "raman_active": false, "kinetic_energy": "O 68%, V 32%", "motion": "stretches V–O antisymmetrically"}, {"frequency_cm-1": 837, "symmetry": "Au (∥ b)", "relative_intensity": 15, "raman_active": false, "kinetic_energy": "O 84%, V 16%", "motion": "stretches V–O"}, {"frequency_cm-1": 837, "symmetry": "Ag", "relative_intensity": null, "raman_active": true, "kinetic_energy": "O 78%, V 22%", "motion": "stretches V–O"}, {"frequency_cm-1": 845, "symmetry": "Bg", "relative_intensity": null, "raman_active": true, "kinetic_energy": "O 83%, V 17%", "motion": "stretches V–O"}, {"frequency_cm-1": 850, "symmetry": "Bu (⊥ b)", "relative_intensity": 6, "raman_active": false, "kinetic_energy": "O 93%", "motion": "stretches V–O"}, {"frequency_cm-1": 862, "symmetry": "Ag", "relative_intensity": null, "raman_active": true, "kinetic_energy": "O 87%", "motion": "stretches V–O"}, {"frequency_cm-1": 866, "symmetry": "Bg", "relative_intensity": null, "raman_active": true, "kinetic_energy": "O 83%, V 17%", "motion": "stretches V–O"}, {"frequency_cm-1": 879, "symmetry": "Au (∥ b)", "relative_intensity": 10, "raman_active": false, "kinetic_energy": "O 78%, V 21%", "motion": "stretches V–O"}]}, "ground_state": {"method": "r²SCAN+U", "program": "dft", "energy_above_hull_meV_per_atom": 0, "magnetic_order": "antiferromagnetic"}, "notes_on_the_results": {"notes": ["The Born charges, as means over directions and each element's atoms, are 1.28 for Ag, 4.77 for Fe, 4.48 for V and −2.20 for O. A line's dipole needn't follow from the mean Born charges, since their principal values run from 0.96 to 1.47 for Ag and from −4.59 to −0.94 for O."]}, "run_times": {"this_property": ["r²SCAN+U finite-difference Γ-point phonons with their ground state (56 atoms, 24 k-points, spin-polarised): 2.3 h on 16 vCPUs (Intel Xeon).", "r²SCAN+U single point with Berry-phase polarisation, 85 runs (56 atoms, 48 k-points, spin-polarised): 80 s to 4.3 min each on 16 vCPUs, summing to 3.7 h.", "HSE06 single point (56 atoms, 6 k-points, spin-polarised): 1.8 min on 16 vCPUs (Intel Xeon).", "HSE06 DFPT permittivity and Born charges with their ground state (56 atoms, 6 k-points, further k-points of its own for the field's response, spin-polarised): 36 min on 32 vCPUs (Intel Xeon).", "Together these used 115 vCPU-hours."]}}